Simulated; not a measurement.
{"formula": "Na2Sb4O7", "space_group": "C2/c", "property": "point defect", "of": {"defect": "interstitial H"}, "method": {"name": "r²SCAN supercell at one k-point, searched from several starting structures in PBEsol, corrected for its size, and set against HSE06's band edges", "program": "VASP 6.6.1, with our DFT code for the band edges and the permittivity, and pydefect 0.10.1 for the correction", "known_error": "Hydrogen's levels were 0.07 eV from measured ones on average in eight semiconductors, though in wide gaps it came out deep where a shallow state is also seen; formation energies were 0.5 eV off for Schottky and Frenkel pairs, nearly all in halides, and a like calculation of neutral oxygen vacancies was 0.8 eV off."}, "notes": ["Charges from +1 to −1 were calculated, in a supercell of 52 atoms whose images lie 10.2 Å apart. There, at one mean-value k-point, away from Γ, VASP relaxed eleven defect structures with PBEsol, and then, with r²SCAN, the best at each charge that the defect held. A relaxation stops, often at its first step in the second functional, once it is predicted to gain under 4 meV more in the first or 8 meV in the second, and that gain is counted. One that runs out of steps may have up to 50 meV left. The size correction (after Kumagai and Oba) uses a static permittivity of 9 to 22 by axis.", "Only its likeliest places were calculated, so a lower one may have been missed. Only the nearest neighbours are listed, so longer bonds may be left out. HSE06 often makes so wide a gap too narrow, by a few tenths of an eV or, in the widest, by over 2 eV, so levels may lie further from one edge or both than is given, and one just inside the true gap may be missed. The edges' error also passes into the formation energies of charged states, and of those with a shallow or localised carrier.", "The remaining notes are on the crystal's structure and ground state.", "The gap in r²SCAN is typically 20 to 30% too narrow, by our tests."], "caution": "Some of these results are doubtful; see the notes after them.", "values": {"host_band_gap_eV": 4.04, "stable_charges": [1, -1], "further_charges_may_be_stable": true, "transition_levels": [{"charges": "+1/-1", "above_valence_band_eV": 2.64, "below_conduction_band_eV": 1.4}], "formation_energy_with_fermi_level_at_valence_band_top_eV": {"+1": -0.97, "-1": 4.3}, "formation_energy_with_fermi_level_in_mid_gap_eV": 1.05, "growth_for_these_energies": {"favours_the_defect": "most", "chemical_potentials_from_elements_at_0_K_eV": {"H": -0.71}, "in_equilibrium_with": ["H₂ gas at 1000 K and 1 bar"]}}, "structure": {"cell": {"a": 11.259, "b": 16.712, "c": 5.688, "beta": 117}, "sites": [["Na", "8f", 0.0801, 0.0931, 0.0731], ["Sb", "8f", 0.1421, 0.2453, 0.682], ["Sb", "8f", 0.214, 0.4318, 0.2758], ["O", "4e", 0, 0.8044, 0.25], ["O", "8f", 0.1357, 0.1357, 0.4932], ["O", "8f", 0.2067, 0.3158, 0.0422], ["O", "8f", 0.1935, 0.0131, 0.8996]], "relaxed_in": "r²SCAN", "starting_structure": "a measured one from the Crystallography Open Database"}, "ground_state": {"method": "r²SCAN", "program": "our DFT code", "energy_above_hull_meV_per_atom": 0, "magnetic_order": "none"}, "notes_on_the_results": {"notes": ["Aligned by the mean electrostatic potential, HSE06's valence-band top lies 0.45 eV below r²SCAN's, and its conduction-band bottom 0.24 eV above r²SCAN's, whose gap is 3.35 eV with the supercell's settings. These values leave out spin–orbit coupling, which hardly changes the ground state's gap. Unless it is said below, a deep level stays put while those edges move, so its depth changes by that edge's shift.", "The level (+1/−1) takes more than one electron at once, but there the charge 0 lies 0.06 eV higher with its electron self-trapped (and its self-interaction taken out), so near that a negative U isn't shown.", "At a charge of +1, it has 1 O at 0.98 Å. At a charge of −1, it has 1 Sb at 1.87 Å.", "The following capture's numbers are only for information, and aren't settled, since one of its two states is never stable. At a charge of 0 the defect can capture a hole from the valence-band top, which frees 2.70 eV. The atoms then move, by 4.1 amu^½ Å in mass-weighted distance, and give 1.42 eV to phonons, so the emission peaks at 1.28 eV. Of that relaxation, 0.38 eV is the correction for the cell's size, mostly for the ions' polarisation beyond it. The motion and its forces are only those within the cell. By the forces that set off that motion, the phonons' mean energy is 46 meV, and so the Huang–Rhys factor is 31. That makes the band 0.60 eV wide at half its height in the cold, and 0.71 eV at 300 K. The two states' parabolas cross 0.29 eV up, which is the classical barrier to capture without light. Any error in HSE06's gap passes into these energies. This capture is at the level (+1/0), 2.70 eV above the valence-band top and 1.34 eV below the conduction-band bottom. That isn't among the levels above, since the state at a charge of 0 misses being stable by 0.06 eV where it comes nearest. In that state the electron traps itself. 54% of its orbital is on one Sb, with 31% in all on four O nearby. The Sb's 4 bonds to O, of 1.97 to 2.14 Å, lengthen by between 0.04 and 0.76 Å. The Sb moves 0.34 Å relative to those neighbours. A bond breaks between one O and one Sb, which part from 2.14 to 2.90 Å.", "With the Fermi level at the valence-band top, the formation energy is 1.73 eV at a charge of 0. By these runs that charge is never stable.", "H₂ is taken as no richer than at 1000 K and 1 bar, and all else is at 0 K. Steam and hydrogen's other gaseous compounds are counted only as solids at 0 K, so in a crystal that hydrogen reduces easily the true formation energy is higher. With the Fermi level less than 0.97 eV above the valence-band top its energy is below zero, so it would form until it had pushed the Fermi level back."]}, "run_times": {"this_property": ["Our DFT code, r²SCAN single point (26 atoms, 24 k-points): 17 s on 4 vCPUs (Intel Xeon).", "Our DFT code, HSE06 single point with band energies (26 atoms, 18 k-points, bands at 3 k-points): 2.5 min on 16 vCPUs (Intel Xeon).", "Our DFT code, r²SCAN single point with band energies (26 atoms, 45 k-points, bands at 4 k-points): 13 s on 16 vCPUs (Intel Xeon).", "Our DFT code, r²SCAN DFPT Γ-point phonons, permittivity and Born charges with their ground state (26 atoms, 24 k-points, further k-points of its own for the field's response): 2.4 min on 16 vCPUs (Intel Xeon).", "pydefect, finite-size charge corrections, 18 runs: 2 to 3 s each on 4 vCPUs (AMD EPYC), summing to 39 s.", "Its runs, timed or not, include those on the perfect crystal, and any on an element, but not those behind its hull of competing phases."]}}